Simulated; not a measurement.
{"formula": "Sr3Sm2UN6", "space_group": "C2/m", "property": "band gap", "method": {"name": "HSE06, without phonons or spin–orbit coupling, but for the values that name the coupling", "program": "our DFT code", "known_error": "In our three tests on gaps that end in an empty f level, HSE06 without spin–orbit coupling lay 0 to 1.1 eV above the measured optical gap."}, "notes": ["HSE06's band edges were sought on its k-mesh, at points where the ground state's bands lie at or near their edges, and where its own levels pointed to a narrower gap. So a place that symmetry doesn't fix is usually taken from those bands, and is only rough.", "Real 4f levels can lie within the gap, and absorb light below it.", "Coordinates of k are in the reciprocal axes of the conventional cell.", "The remaining notes are on the crystal's structure and ground state.", "Sm is calculated as trivalent, with its 4f electrons held in the core, so their moment and levels are left out. Its PAW file is pslibrary's, regenerated with an added f projector that was set by agreement with VASP.", "Sm's empty 4f level may really lie below the conduction band, and narrow the gap.", "In our tests against measurement, r²SCAN bound U₂N₃ too strongly, by 0.12 to 0.15 eV per atom, though it had UN's formation energy right.", "The ground state's values with spin–orbit coupling are our DFT code's without it, plus the changes that VASP finds in r²SCAN, since our DFT code can't add it with our PAW files that hold 4f electrons in the core."], "caution": "The crystal's structure or ground state is in some doubt; see the notes after the results.", "values": {"band_gap_eV": 2.15, "gap_type": "indirect", "valence_top_at": "near k = (0.1, 1, 0.35)", "conduction_bottom_at": "zone-boundary point k = (0, 1, 0)", "least_direct_gap_eV": 2.22, "least_direct_gap_at": "zone-boundary point k = (0.5, 0.5, −0.5)", "band_gap_with_spin_orbit_eV": 1.93, "least_direct_gap_with_spin_orbit_eV": 1.99}, "structure": {"cell": {"a": 6.22, "b": 10.769, "c": 6.358, "beta": 109.09}, "sites": [["Sr", "2a", 0, 0, 0], ["Sr", "4g", 0, 0.3337, 0], ["Sm", "4h", 0, 0.1667, 0.5], ["U", "2d", 0, 0.5, 0.5], ["N", "4i", 0.2679, 0, 0.7061], ["N", "8j", 0.2202, 0.3491, 0.7079]], "relaxed_in": "r²SCAN", "starting_structure": "a calculated one from the Alexandria database"}, "ground_state": {"method": "r²SCAN", "program": "our DFT code", "energy_above_hull_meV_per_atom": 0, "band_gap_eV": 1.53, "band_gap_with_spin_orbit_eV": 1.32, "magnetic_order_without_4f_moments": "none"}, "notes_on_the_results": {"notes": ["The gap with spin–orbit coupling is HSE06's, less the 0.22 eV that the coupling takes from the gap in VASP's r²SCAN on this structure. That is only an estimate, and may be too wide, since VASP's band edges weren't searched for. The least direct gap with it is estimated in the same way. The coupling can't be added in our DFT code, since our PAW files with 4f electrons in the core are only scalar-relativistic.", "The remaining notes are on the crystal's structure and ground state.", "The ground state's band edges weren't searched for again with spin–orbit coupling, so its gap with that may be too wide."]}, "run_times": {"this_property": ["Our DFT code, HSE06 single point with band energies (12 atoms, 60 k-points, bands at 10 k-points): 4.2 min on 16 vCPUs (Intel Xeon)."]}}